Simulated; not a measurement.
{"formula": "Y3Ga5O12", "space_group": "Ia-3d", "property": "the electronic and static permittivities, Born charges and optical vibrations at Γ", "method": {"name": "the dielectric response, starting from the crystal as relaxed in HSEsol", "program": "our DFT code", "run_in": "HSEsol", "as_run": ["Our DFT code calculated the response to a field and the vibrations at Γ by perturbation theory in HSEsol, for the relaxed crystal. The force constants come from a coarser k-mesh than usual, and are corrected by the change that r²SCAN shows between the two."], "by_quantity": ["birefringence: HSEsol, of the electrons alone, at long wavelengths; in size", "refractive index: HSEsol, of the electrons alone, at long wavelengths"], "in_general": "Perturbation theory gives the electronic permittivity and, except in most magnets, the Born charges. Where it can't take the ground state's functional, another stands in. Harmonic vibrations give the ions' part. Against measurements, r²SCAN's electronic permittivity was typically 5% off (HSE06's 2%), at worst 31% high or 66% low, and the top frequency 3%. Across 120 crystals, r²SCAN's static permittivity was typically 4% off below 20, and 21% above. Our DFT code gives the electrons' response and force constants. A repeat uses VASP. Our own scripts take slopes where runs give only forces or Berry phases, impose symmetry and sum rules, find the modes, and apply Gonze and Lee's formulas."}, "notes": ["Our DFT code calculated the response to a field and the vibrations at Γ by perturbation theory in HSEsol, for the relaxed crystal. The force constants come from a coarser k-mesh than usual, and are corrected by the change that r²SCAN shows between the two."], "values": {"electronic_permittivity": 3.68, "static_permittivity": 12.0, "refractive_index": 1.917, "birefringence": 0, "lowest_optical_vibration_at_Γ_in_cm⁻¹": 108, "highest_vibration_at_Γ_without_the_longitudinal_shift_in_cm⁻¹": 773, "highest_vibration_at_Γ_with_the_longitudinal_shift_in_cm⁻¹": 773}, "structure": {"cell": {"a": 12.175}, "sites": [["Y", "24c", 0.125, 0, 0.25], ["Ga", "16a", 0, 0, 0], ["Ga", "24d", 0.375, 0, 0.25], ["O", "96h", 0.0275, 0.0556, 0.65]], "relaxed_in": "HSEsol", "starting_structure": "a measured one from the Crystallography Open Database"}, "notes_on_the_results": {"notes": ["Electronic permittivity ε∞, with the ions held: 3.68. Well below the gap and above the vibrations, the mean gives a refractive index of 1.917.", "Born charges in e, as means over directions: Y +3.74, Ga1 +3.33, Ga2 +2.77 (principal values +2.60, +2.60 and +3.11), O −2.18 (principal values −2.50, −2.06 and −1.99).", "Static permittivity, with the ions free and the cell held: 12.0. Of the 8.30 that the ions add to the mean, 3.25 comes from the vibration at 331 cm⁻¹ (kinetic energy 52% O, 26% Ga and 22% Y), 1.13 from that at 381 cm⁻¹ (66% O and 33% Ga) and 0.68 from that at 378 cm⁻¹ (79% O and 19% Ga). The lowest vibration that adds 0.1 or more is at 114 cm⁻¹ (76% Ga and 18% O), and adds 0.17. The polar vibrations' mean frequency, weighted by what each adds and taken over inverse squares, is 275 cm⁻¹.", "Optical vibrations at Γ, without the longitudinal shift, run from 108 to 773 cm⁻¹, and number 237. The lowest one's kinetic energy is 64% Y, 24% Ga and 13% O, and the highest one's 89% O. With the field that a long polar wave brings, the polar vibrations reach 739 cm⁻¹ at most, so the highest frequency is still the 773 of one that isn't polar."]}, "run_times": {"this_calculation": ["Our DFT code, HSEsol DFPT Γ-point phonons with their ground state (80 atoms, 2×2×2 k-mesh): 8.1 h on 32 vCPUs (Intel Xeon).", "Our DFT code, r²SCAN DFPT Γ-point phonons with their ground state, 2 runs (80 atoms): 34 min (3×3×3 k-mesh) and 35 min (2×2×2 k-mesh) on 16 vCPUs.", "Our DFT code, HSEsol single point (80 atoms, 2×2×2 k-mesh): 7.2 min on 16 vCPUs (Intel Xeon).", "Our DFT code, HSEsol DFPT permittivity and Born charges with their ground state (80 atoms, 2×2×2 k-mesh): 17 min on 32 vCPUs (Intel Xeon).", "Together these used 288 vCPU-hours."]}}